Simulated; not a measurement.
{"film": "amorphous In–Ga–Zn oxide (In:Ga:Zn = 1:1:4)", "defect": "an oxygen vacancy", "method": "Plane-wave PAW DFT in VASP 6.6.1, with the potentials In_d, Ga_d_GW, Zn, O and H, at 450 eV, in a periodic amorphous cell of about 72 metal atoms, made self-consistent at the one k-point (¼, ¼, ¼). Each run begins with a rough one in PBEsol, which in a charged cell gives a BRMIX warning, as it starts from neutral atoms. Every run is a single point at a structure that r²SCAN relaxed in our DFT code, in a cell that a learned potential had quenched. A defect's structure is a minimum from a search about one site. It needn't be the lowest there, nor its charge the stable one. The cell has one defect for about 100 O, and a uniform background cancels any charge. Its O are matched to the perfect film's by the least movement, which also names any vacant site, and a distance from the defect is from the nearest of that site and its H. r²SCAN and LAK are meta-GGAs, and HSE06 is a screened hybrid. A quadrupole coupling, as NMR sees it, is C_Q = eQV_zz/h, where V_zz is the largest principal value in size of the electric field gradient at the nucleus, with the atoms at rest and no spin. η is that tensor's asymmetry, from 0 to 1, and near 1 the sign of C_Q means little. Q is 2.85783 for ²H, −25.58 for ¹⁷O, 772 for ¹¹⁵In, 107 for ⁷¹Ga and 122 for ⁶⁷Zn, in mb (Pyykkö, Mol. Phys. 116, 1328, 2018), the last good to 8%. The cores are frozen, so their polarisation is left out. The atoms described are any H, any hydroxyl's O, the nearest metal to any H on metal and, where electrons are trapped, the nearby metal or pair of metals whose spheres gain most s electrons in r²SCAN. Beside an H, those must also match the metals that hold the electrons in our DFT code. If that leaves no O or no metal, the most changed one is added, which is that within 4 Å whose 1s level the defect moves most, up or down. In, Ga and Zn count as bonded to O within 2.65, 2.35 and 2.5 Å, and to H within 2.45, 2.2 and 2.25, and H to O within 1.3.", "film's_making": "The film is modelled by 6 cubic, periodic and stoichiometric cells of 156 atoms, with no surface and no hydrogen of their own. A learned potential cooled each from a melt, at 10 K/ps from 1,900 to 700 K, at no pressure. 2 more of this film's cells were dropped for beginning to crystallise. r²SCAN relaxed the cells to zero pressure, though a cube keeps a shear stress of about 1 GPa, and aged them: it put a vacancy (neutral, and +2) or a proton at each O, or a hydride beside each metal atom, relaxed, undid that and relaxed again, and kept any form that was over 0.04 eV lower with no O–O or metal–metal bond. A wider search can still find lower ones. A sputtered or ALD film isn't made so, and its structure may differ.", "known_errors": "Against PySCF's r²SCAN with all electrons in 11 small molecules, the gradients at In, Ga and Zn were on average 10 to 12% too small with the usual potentials, and 2 to 4% with semicore ones, which free the next s and p shells. With either they were about 4% too small at O, and 3% too large at H. In four cells of amorphous InGaZnO₄, semicore potentials raised In's by 10%, Ga's by 9% and Zn's by 4%. No value here is corrected for that. In five defects' cells with the usual potentials, a cutoff of 600 eV or four k-points moved an element's in r²SCAN by under 1% on average. No larger cell was tried, and no second code has repeated a film.", "lab_check": "Against seven measured couplings of Zn, Ga and O in crystalline oxides and hydroxides, r²SCAN's median miss was 20%, which misses our bar of 15%, LAK's 20% and HSE06's 18%. r²SCAN's were 20 to 26% too small at three Ga, 43% at the one Zn, and up to 17% too large at three O. With semicore potentials, which we tried afterwards, its median miss was 18%. We found none at In or H, or in a film.", "series": "Quadrupole couplings: oxygen vacancies in amorphous In–Ga–Zn oxide (In:Ga:Zn = 1:1:4)", "cell": {"name": "cell 2, site 119", "atoms_with_no_defect": "In12 Ga12 Zn48 O84", "side_Å": 12.43, "film's_density_g/cm³": 5.7}, "charge": "+2", "metals_about_the_vacant_site_in_the_perfect_film": "In2Zn2", "atoms_within_4_Å_of_the_defect_or_described_below,_by_their_numbers_in_this_cell,_xyz_in_Å": "the vacant site: 0.00 0.00 0.00; O 94: 0.77 -2.24 -0.12; Zn 69: 1.40 -1.28 1.46; In 0: 0.57 -1.19 -2.03; In 2: 0.19 2.38 0.42; O 136: -0.40 1.97 -1.67; O 125: -1.62 -1.18 -2.01; Zn 51: -2.80 -0.65 -0.51; O 79: 0.02 -0.72 2.86; O 111: 2.23 2.09 0.19; O 114: -2.89 -0.28 1.34; O 103: 2.59 -0.45 -1.94; O 153: -1.82 2.54 1.00; O 113: 3.07 -0.22 1.32; Zn 45: -1.84 -1.38 2.55; O 139: 0.80 2.13 2.67; Ga 13: -2.21 2.04 -2.10; In 7: 3.73 0.55 -0.47; Ga 18: -2.98 1.44 1.91; O 154: -3.47 1.00 -1.30; Zn 61: -0.39 1.05 3.71", "nuclei": [{"nucleus": "¹⁷O of atom 136", "is": "the most changed O within 4 Å", "neighbours_(and_how_many_O_each_metal_has)": "Ga at 1.86 Å (4 O), Zn at 1.94 Å (4 O), In at 2.21 Å (5 O)", "from_the_defect_Å": 2.61, "in_the_perfect_film": "Ga at 1.82 Å (4 O), Zn at 1.88 Å (4 O), In at 2.21 Å (6 O)", "moved_from_there_Å": 0.29, "in_the_perfect_film_in_r²SCAN": {"C_Q_MHz": 5.28, "η": 0.6}, "C_Q_MHz": {"r²SCAN": 4.68, "LAK": 4.35, "HSE06": 4.89}, "η": {"r²SCAN": 0.32, "LAK": 0.33, "HSE06": 0.33}}, {"nucleus": "¹¹⁵In of atom 2", "is": "the most changed metal within 4 Å", "neighbours": "O at 2.04, 2.08, 2.09, 2.21 and 2.35 Å; nearest metal In at 3.12 Å", "from_the_defect_Å": 2.43, "in_the_perfect_film": "O at 2.12, 2.14, 2.15, 2.15, 2.21 and 2.51 Å; nearest metal In at 3.21 Å", "moved_from_there_Å": 0.28, "in_the_perfect_film_in_r²SCAN": {"C_Q_MHz": 256, "η": 0.38}, "C_Q_MHz": {"r²SCAN": -207, "LAK": -206, "HSE06": -222}, "η": {"r²SCAN": 0.74, "LAK": 0.75, "HSE06": 0.72}}], "other_atoms_within_4_Å": {"columns": "the atom (and its neighbours), its distance from the defect in Å, C_Q in MHz in the perfect film in r²SCAN, the same here in r²SCAN, LAK and HSE06, and η here in r²SCAN", "rows": ["O 94 (InGaZn, was InGaZn2) 2.37 3.12 5.13 4.85 5.30 0.31", "Zn 69 (4 O, was 5 O) 2.39 -6.4 15.2 15.6 15.4 0.57", "In 0 (5 O, was 6 O) 2.42 235 342 337 362 0.29", "O 125 (InZn3) 2.84 2.75 3.27 3.13 3.38 0.91", "Zn 51 (4 O) 2.92 29.6 -19.9 -20.1 -21.0 0.65", "O 79 (InZn3) 2.95 2.26 2.28 2.19 2.31 0.66", "O 111 (In3Zn) 3.06 2.46 -3.01 -2.87 -3.15 0.80", "O 114 (GaZn2) 3.20 -2.66 3.11 -2.88 3.29 0.96", "O 103 (In2Zn2) 3.27 -2.14 -2.97 -2.89 -3.12 0.42", "O 153 (In2Ga) 3.28 4.18 4.61 4.29 4.85 0.49", "O 113 (In3Zn) 3.35 -2.47 -2.52 -2.37 -2.59 0.53", "Zn 45 (4 O) 3.43 -6.8 6.8 6.9 7.1 0.39", "O 139 (In2Zn2) 3.51 -2.60 2.24 2.14 2.35 0.61", "Ga 13 (4 O) 3.67 16.1 14.8 14.9 15.4 0.46", "In 7 (5 O) 3.80 -222 -252 -249 -266 0.78", "Ga 18 (4 O) 3.82 -9.4 -9.4 -9.4 -9.9 0.67", "O 154 (GaZn3) 3.84 -3.41 -3.87 -3.72 -3.98 0.79", "Zn 61 (4 O) 3.88 19.2 -16.9 -17.2 -17.5 0.98"]}, "run_times": ["r²SCAN ground state, with core levels and field gradients, in VASP, 2 runs (155 to 156 atoms): 510 to 633 s each on 16 vCPUs (AMD EPYC).", "LAK ground state, with core levels and field gradients, in VASP (155 atoms): 737 s on 16 vCPUs (AMD EPYC).", "HSE06 ground state, with core levels and field gradients, in VASP (155 atoms): 2,261 s on 16 vCPUs (Intel Xeon)."]}